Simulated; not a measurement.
{"formula": "CrSeS", "space_group": "P2_1/m", "property": "magnetic ground state among collinear orders", "method": {"name": "r²SCAN+rVV10", "program": "dft", "known_error": "On metals of V to Ni other than oxides and halides in our tests, it told rightly whether a magnet has a net moment or is an antiferromagnet in 82 of 96, made strong magnets' net moments 14% too large on average, and gave moments to 13 of 22 that have no magnetic order. Its competing phases and elements may have used any of our builds. Put on one zero, their energies agreed within 0.13 meV per atom in nine of ten, but about one magnetic run in fifty ended in another state."}, "notes": ["The moments are spins alone, and a site's is that within a sphere whose radius is about 0.4 of its atom's shortest bond.", "The polarisation is averaged over about 0.1 eV.", "Moments that are too large can reverse the polarisation's sign, as they do in iron.", "In our tests, without rVV10, r²SCAN made most magnetic metals' net moments too large, a few by over half. A weak moment can be several times too large, and even a large one may not be real.", "Without a U, r²SCAN+rVV10 can turn an insulating sulfide or selenide with moments into a metal, as r²SCAN did GaV₄S₈ in our tests, though most such metals had no gap in HSE06 either."], "caution": "Some of these results are doubtful; see the notes after them.", "structure": {"cell": {"a": 5.99, "b": 3.424, "c": 5.499, "beta": 89.48}, "sites": [["Cr", "2e", 0.2242, 0.25, 0.0042], ["Se", "2e", 0.5751, 0.25, 0.2488], ["S", "2e", 0.9173, 0.25, 0.7495]], "relaxed_in": "r²SCAN+rVV10", "starting_structure": "a calculated one from the Alexandria database"}, "values": {"magnetic_order": "ferromagnetic", "kind_of_order_is_decided_in_this_method": true, "net_moment_μB_per_formula_unit": 2.26, "magnetisation_T": 0.47, "site_moments_μB": {"Cr": 2.47, "Se": -0.22, "S": -0.18}, "spin_polarisation_at_fermi_level_percent": 55, "list_of_orders": [{"order": "parallel spins", "energy_meV_per_magnetic_atom": 0}, {"order": "spins opposed in none of the Cr–Cr pairs at 3.19 Å, none at 3.72 Å and all at 5.50 Å", "energy_meV_per_magnetic_atom": 24}, {"order": "spins opposed in all of the Cr–Cr pairs at 3.19 Å, none at 3.72 Å and none at 5.50 Å", "energy_meV_per_magnetic_atom": 43}, {"order": "spins opposed in half of the Cr–Cr pairs at 3.19 Å, half at 3.72 Å and none at 5.50 Å", "energy_meV_per_magnetic_atom": 92}]}, "ground_state": {"method": "r²SCAN+rVV10", "program": "dft", "energy_above_hull_meV_per_atom": 103}, "notes_on_the_results": {"notes": ["By their coarse meshes of k-points, the list's energies can be several meV off.", "The crystal's relaxation moved far from the starting structure.", "This is the lowest state found from 33 collinear starts. The list's distances and energies, per Cr, are from rougher runs with fewer k-points, on one structure close to the final one. With the two compared states relaxed and with the full k-points, the best other state lies 23 meV per Cr higher. The list leaves out further states, from +97 up."]}}